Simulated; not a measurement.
{"title": "On β-ZrF₄(-111), one Zr atom takes 3 Me₂amd in exchange for the surface's halide", "sort": "ligand exchange", "process": "A model of a step in thermal atomic layer etching. Materials and reagents are varied systematically, so this pair needn't be a known or workable etch.", "surface": "β-ZrF₄(-111). The reacting atom is one of the top Zr atoms, chosen for its low coordination. It starts with 6 F as neighbours, of which 1 F is terminal.", "notation": "Each energy is that of its equation's right side less the left, so it's negative where energy is released. What isn't in square brackets is a gas. Me₂amd is N,N'-dimethylacetamidinate.", "series": [{"series": "On fluorides and fluorinated surfaces, a metal atom takes 3 Me₂amd in exchange for the surface's halide", "what_changes": "the surface", "here": "β-ZrF₄(-111)"}, {"series": "On surfaces of ZrF₄, a metal atom takes 3 Me₂amd in exchange for the surface's halide", "what_changes": "the face or the site", "here": "β-ZrF₄(-111)"}, {"series": "On β-ZrF₄(-111), one Zr atom takes 3 of an anionic ligand in exchange for the surface's halide", "what_changes": "the ligand", "here": "Me₂amd"}, {"series": "On β-ZrF₄(-111), one Zr atom takes one Me₂amd after another", "what_changes": "their number", "here": 3}], "method": {"slab": "The slab was cut from the crystal, at r²SCAN+rVV10's lattice, as a stoichiometric and nonpolar one whose ending the learned potential PET-MAD chose. Both its sides were relaxed in r²SCAN+rVV10 before its lowest atoms were held. For this record DFT relaxed all but the 40 held atoms of the slab's 135 (Zr₂₇F₁₀₈), in a periodic cell of 12.59 by 15.35 Å at 112° (1.80 nm²) that is 30 Å high.", "dft": "Plane-wave PAW DFT in our DFT code, with a cutoff of 570 eV (around which the plane waves fade out), the Γ point alone, Gaussian smearing of 0.02 eV and a dipole correction. Each gas is one molecule in a box, at the same cutoff. Structures were converged on r²SCAN+rVV10's own forces, to 0.03 eV/Å unless a doubt says otherwise, by our optimiser, in which a learned potential only chooses the next point. Each energy is then a single point with a search for lower electronic states, magnetic ones included. The values in HSE06-D3(BJ), rev-vdW-DF2, RPBE and ωB97M-V are such single points on r²SCAN+rVV10's structures, and not those methods' own minima or saddles. RPBE has no dispersion term, so can put a state that dispersion binds, as it does a large adsorbed molecule, far too high.", "search": "Each changed surface was searched with the potential PET-MAD-S 1.6, learned from r²SCAN without spin, with D3(BJ) added, in 432 to 480 relaxations from random starts, short hot dynamics, ligands placed anew and hops of anions. Only forms in which every ligand is whole and bonded to the reacting atom, and no other metal atom has moved by over 1.6 Å, were counted. Those counts include a deeper search, from new starts and with more moves of anions, for the surface with 2 Me₂amd on its Zr atom and 2 F fewer, the surface with 3 Me₂amd on its Zr atom and 3 F fewer and the surface without its Zr atom and 4 F. The vacancy was also searched without the limit on moves, which gained 0.1 eV at most. More starts were then made from these states' forms and their relatives' (with other ligands, or more or fewer, on this slab or a like one), and most were first relaxed and ranked with a second learned potential. Such a start led DFT to the given form of [the surface with 2 Me₂amd on its Zr atom and 2 F fewer] and [the surface with 3 Me₂amd on its Zr atom and 3 F fewer]. This record's counts and times leave out that ranking, and the starts that weren't kept. Molecules' shapes and spins were searched with the learned potential OrbMol-v2. DFT relaxed the lowest one or few of each, and its own lowest is given. A lower form may exist.", "crystal": "The bulk crystal is ZrF₄ in the space group C2/c, relaxed in r²SCAN+rVV10, with a 3×3×4 mesh of k-points."}, "known_errors": ["This sort missed our check against the temperatures at which chlorosilanes and TiCl₄ begin to etch fluoride powders, which tests only an order. Over 17 cases, the energy of an atom's whole removal from one flat face in r²SCAN+rVV10 put 28 of 38 like pairs (74%) in the measured order, where the mark was 75% and chance gives 50%. Those cases rest on seven slabs, and no other ligand or sort of surface was tested.", "A search with twice the effort and another seed led DFT to a form of one of the changed surfaces over 0.1 eV lower in 11 of 46 repeated cases (by up to 1.33 eV). Those repeats were made without any deeper search. On halides, slabs with 1.5 to 2.1 times the atoms changed 12 cases' energies by 0.076 eV on average (2.1% of their mean size), and by at most 0.22. VASP, on the same structures and where it found the same total moments, changed 26 cases' energies by 0.035 eV on average (1.3% of their mean size), and by at most 0.18. A finer k-mesh changed 24 cases' energies by 0.007 eV on average (0.2% of their mean size), and by at most 0.08.", "With two or more ligands on the atom, one search alone can miss a far lower form. ", "Molecules and crystals passed our check of the changes between like cases, against measured or tabulated enthalpies, which include the vibrations that these energies lack. r²SCAN+rVV10's mean errors, with their shares of the enthalpies' mean size, were 0.17 eV (5%) for 19 sublimations of halides, 0.10 eV (9%) for 13 gaseous dimers and adducts, 0.31 eV (33%) for 9 gas reactions that each exchange two to four F for Cl (half of it from InF₃ alone) and 0.33 eV (35%) for 4 reactions that form gaseous acetylacetonates. In the first two groups its values mostly lie above the enthalpies. On r²SCAN+rVV10's structures the four shares were 4, 8, 50 and 52% in HSE06-D3(BJ); 11, 10, 39 and 46% in rev-vdW-DF2; 43, 42, 41 and 53% in RPBE; 4, 5, 35 and 24% in ωB97M-V.", "Energies are electronic ones, extrapolated to no smearing, with no zero-point, thermal or entropy terms and no spin–orbit coupling. They hold for this slab and coverage, and the slab's size wasn't varied for this case.", "These are differences between minima. No barrier was calculated, nor any decomposition of the ligands, and each gas is the one written molecule, though some would condense or form larger ones."], "values": [{"quantity": "energy to take up the last ligand from its acid", "definition": "[the surface with 2 Me₂amd on its Zr atom and 2 F fewer] + H(Me₂amd) → [the surface with 3 Me₂amd on its Zr atom and 3 F fewer] + HF", "eV": {"r²SCAN+rVV10": 0.35, "HSE06-D3(BJ)": 0.31, "rev-vdW-DF2": 0.37, "ωB97M-V": 0.25}}, {"quantity": "energy for the atom to leave with its ligands", "definition": "[the surface with 3 Me₂amd on its Zr atom and 3 F fewer] → [the surface without its Zr atom and 4 F] + ZrF(Me₂amd)₃", "eV": {"r²SCAN+rVV10": 3.84, "HSE06-D3(BJ)": 3.42, "rev-vdW-DF2": 3.01, "ωB97M-V": 3.89}}, {"quantity": "energy for the atom to leave as its plain halide", "definition": "[the starting surface] → [the surface without its Zr atom and 4 F] + ZrF₄", "eV": {"r²SCAN+rVV10": 2.75, "HSE06-D3(BJ)": 2.41, "rev-vdW-DF2": 2.02, "RPBE": 0.52, "ωB97M-V": 2.74}, "agreement": "The 4 methods with dispersion agree on the sign, and span 0.73 eV, or 27% of r²SCAN+rVV10's value. RPBE, without dispersion, has the same sign as r²SCAN+rVV10."}, {"quantity": "energy of the whole removal from this site", "definition": "[the starting surface] + 3 H(Me₂amd) → [the surface without its Zr atom and 4 F] + ZrF(Me₂amd)₃ + 3 HF", "eV": {"r²SCAN+rVV10": 4.16, "HSE06-D3(BJ)": 3.72, "rev-vdW-DF2": 3.5, "RPBE": 3.13, "ωB97M-V": 4.04}, "agreement": "The 4 methods with dispersion agree on the sign, and span 0.66 eV, or 16% of r²SCAN+rVV10's value. RPBE, without dispersion, has the same sign as r²SCAN+rVV10."}, {"quantity": "energy of the whole removal from the bulk crystal", "definition": "[one Zr atom's share of the bulk crystal] + 3 H(Me₂amd) → ZrF(Me₂amd)₃ + 3 HF", "eV": {"r²SCAN+rVV10": 4.0, "HSE06-D3(BJ)": 3.59, "rev-vdW-DF2": 3.37, "RPBE": 2.98, "ωB97M-V": 3.92}, "agreement": "The 4 methods with dispersion agree on the sign, and span 0.63 eV, or 16% of r²SCAN+rVV10's value. RPBE, without dispersion, has the same sign as r²SCAN+rVV10."}], "notes": ["With 2 Me₂amd, the Zr atom has moved 3.3 Å from its site, and is already partly removed.", "With 3 Me₂amd, the Zr atom has moved 3.2 Å from its site, and is already partly removed."], "states": {"about": "All of these are r²SCAN+rVV10's, unless a key names another method. An atom's number is its place in the cell, and a bonded neighbour is any atom within about 1.3 times the sum of the covalent radii. A slab's gap and edges are those of the whole thin slab at its k-points, surface states and underside included, so they aren't the material's own. Where a molecule has no bound empty level, its LUMO is a state of its box. The dipole is the whole cell's, and is positive where its positive end is on top. Numbers differ from state to state. Positions are those of the reacting atom, its ligands and their bonded neighbours, or of the atoms around a vacancy, with the vacuum along +z.", "each": [{"state": "the starting surface", "formula": "Zr₂₇F₁₀₈", "bonded_neighbours_Å": {"Zr17": "F112 1.88, F49 1.99, F70 2.06, F61 2.09, F73 2.10, F77 2.11"}, "bonds_that_tie_it_to_the_surface_Å": {"Zr17": [1.99, 2.06, 2.09, 2.1, 2.11]}, "bader_charges_e": {"Zr17": 2.89}, "gap_eV": {"r²SCAN+rVV10": 5.53, "HSE06-D3(BJ)": 7.02}, "band_edges_from_the_vacuum_eV": {"r²SCAN+rVV10": {"highest_filled": -10.1, "lowest_empty": -4.57}, "HSE06-D3(BJ)": {"highest_filled": -11.23, "lowest_empty": -4.21}}, "dipole_e_Å": 0.5, "positions_Å": "Zr17 1.14 2.70 14.74; F49 -0.49 1.56 14.67; F61 -0.09 4.36 14.44; F70 2.49 1.14 14.52; F73 2.74 4.02 14.41; F77 0.91 2.79 12.64; F112 1.22 2.90 16.60"}, {"state": "the surface with 2 Me₂amd on its Zr atom and 2 F fewer", "formula": "Zr₂₇C₈H₁₈N₄F₁₀₆", "other_starts_relaxed_by_dft_lie_higher_by_eV": [0.93, 1.0, 1.11, 1.21], "bonded_neighbours_Å": {"Zr17": "F69 1.92, F110 1.94, F72 2.12, F62 2.16, N134 2.31, N153 2.35, N149 2.39, C151 2.65"}, "bonds_that_tie_it_to_the_surface_Å": {"Zr17": [2.12, 2.16]}, "ligands'_bonds_to_metal_atoms_Å": ["Me₂amd: N134–Zr10 2.44, N134–Zr17 2.31, N138–Zr10 2.21", "Me₂amd: N149–Zr14 2.36, N149–Zr17 2.39, C151–Zr14 2.72, C151–Zr17 2.65, N153–Zr14 2.42, N153–Zr17 2.35"], "rise_from_its_starting_place_Å": 1.01, "bader_charges_e": {"Zr17": 2.7, "N134": -1.27, "N138": -1.35, "N149": -1.32, "N153": -1.33, "sum over the ligands": -0.74}, "gap_eV": {"r²SCAN+rVV10": 3.69, "HSE06-D3(BJ)": 4.72}, "dipole_e_Å": 2.05}, {"state": "the surface with 3 Me₂amd on its Zr atom and 3 F fewer", "formula": "Zr₂₇C₁₂H₂₇N₆F₁₀₅", "other_starts_relaxed_by_dft_lie_higher_by_eV": [0.73, 1.22, 1.24, 1.59], "bonded_neighbours_Å": {"Zr17": "F109 1.97, F71 2.19, F62 2.22, N148 2.23, N152 2.26, N133 2.33, N167 2.38, N163 2.39, C165 2.62, C150 2.71"}, "bonds_that_tie_it_to_the_surface_Å": {"Zr17": [2.19, 2.22]}, "ligands'_bonds_to_metal_atoms_Å": ["Me₂amd: N133–Zr10 2.46, N133–Zr17 2.33, N137–Zr10 2.21", "Me₂amd: N148–Zr17 2.23, C150–Zr17 2.71, N152–Zr17 2.26", "Me₂amd: N163–Zr14 2.35, N163–Zr17 2.39, C165–Zr14 2.74, C165–Zr17 2.62, N167–Zr14 2.43, N167–Zr17 2.38"], "rise_from_its_starting_place_Å": 1.28, "bader_charges_e": {"Zr17": 2.62, "N133": -1.26, "N137": -1.35, "N148": -1.33, "N152": -1.34, "N163": -1.31, "N167": -1.31, "sum over the ligands": -1.32}, "gap_eV": {"r²SCAN+rVV10": 2.73, "HSE06-D3(BJ)": 3.69}, "band_edges_from_the_vacuum_eV": {"r²SCAN+rVV10": {"highest_filled": -5.17, "lowest_empty": -2.44}, "HSE06-D3(BJ)": {"highest_filled": -5.72, "lowest_empty": -2.03}}, "dipole_e_Å": 2.58, "positions_Å": "Zr10 4.14 5.56 14.03; Zr14 4.07 0.05 13.67; Zr17 4.02 2.52 16.02; F62 5.09 1.73 14.24; F71 3.22 3.77 14.41; F109 2.35 3.08 16.88; N133 4.74 4.72 16.26; C134 6.04 4.91 16.92; C135 3.74 5.53 16.77; C136 3.56 5.74 18.24; N137 3.00 6.06 15.86; C138 1.79 6.81 16.12; H139 6.82 4.52 16.27; H140 6.24 5.96 17.11; H141 6.10 4.36 17.87; H142 2.61 5.29 18.53; H143 4.35 5.27 18.81; H144 3.52 6.80 18.48; H145 1.93 7.84 15.78; H146 1.53 6.81 17.18; H147 0.96 6.36 15.56; N148 4.43 2.27 18.19; C149 3.71 2.28 19.44; C150 5.69 1.89 18.06; C151 6.58 1.42 19.18; N152 6.07 1.96 16.79; C153 7.37 1.53 16.35; H154 3.66 1.29 19.91; H155 2.69 2.61 19.24; H156 4.15 2.98 20.17; H157 7.55 1.91 19.12; H158 6.13 1.62 20.15; H159 6.75 0.35 19.09; H160 7.81 0.77 16.99; H161 8.07 2.37 16.28; H162 7.26 1.09 15.36; N163 2.41 1.16 14.89; C164 1.11 1.76 14.60; C165 2.57 0.35 15.94; C166 1.53 -0.18 16.85; N167 3.88 0.15 16.09; C168 4.39 -0.81 17.05; H169 1.23 2.42 13.74; H170 0.77 2.36 15.44; H171 0.38 0.99 14.38; H172 0.53 0.14 16.55; H173 1.58 -1.27 16.86; H174 1.74 0.18 17.87; H175 4.08 -0.54 18.07; H176 5.47 -0.82 17.01; H177 4.03 -1.82 16.83"}, {"state": "H(Me₂amd)", "formula": "C₄H₁₀N₂", "other_starts_relaxed_by_dft_lie_higher_by_eV": [0.05], "bonded_neighbours_Å": {"H1": "N2 1.00"}, "bader_charges_e": {"H1": 0.39, "N6": -1.24}}, {"state": "HF", "formula": "HF", "bonded_neighbours_Å": {"H1": "F2 0.92"}, "bader_charges_e": {"H1": 0.72, "F2": -0.72}}, {"state": "the surface without its Zr atom and 4 F", "formula": "Zr₂₆F₁₀₄", "other_starts_relaxed_by_dft_lie_higher_by_eV": [0.15, 0.15, 0.18, 0.33], "bonded_neighbours_Å": {"F58": "Zr11 1.89", "F73": "Zr9 2.07, Zr12 2.27", "F67": "Zr14 1.88", "F107": "Zr10 1.88", "Zr11": "F58 1.89, F71 2.02, F105 2.02, F70 2.05, F44 2.08, F59 2.09", "Zr10": "F107 1.88, F55 2.07, F75 2.08, F56 2.09, F57 2.11, F52 2.13, F110 2.28", "Zr5": "F113 1.87, F95 1.99, F102 2.05, F40 2.07, F38 2.07, F94 2.14", "Zr12": "8 F at 2.07 to 2.27"}, "gap_eV": {"r²SCAN+rVV10": 5.57, "HSE06-D3(BJ)": 7.06}, "dipole_e_Å": 0.59, "positions_Å": "Zr5 -2.68 0.66 13.76; Zr10 4.08 5.87 13.94; Zr11 -1.80 5.21 13.11; Zr12 3.36 3.15 10.77; F58 -1.34 3.99 14.48; F67 3.82 1.12 14.95; F73 1.38 3.25 11.87; F107 3.25 5.22 15.50"}, {"state": "ZrF(Me₂amd)₃", "formula": "ZrC₁₂H₂₇N₆F", "other_starts_relaxed_by_dft_lie_higher_by_eV": [0.01], "bonded_neighbours_Å": {"Zr1": "F2 1.95, N18 2.24, N33 2.24, N3 2.26, N22 2.28, N37 2.28, N7 2.29, C35 2.64, C20 2.66, C5 2.72"}, "bader_charges_e": {"Zr1": 2.61, "F2": -0.73, "N3": -1.32, "N7": -1.33, "N18": -1.31, "N22": -1.31, "N33": -1.3, "N37": -1.31}, "homo_lumo_gap_eV": {"r²SCAN+rVV10": 3.66, "HSE06-D3(BJ)": 4.47}, "positions_Å": "Zr1 9.88 10.45 10.22; F2 10.02 12.29 10.86; N3 8.28 10.04 11.77; C4 7.47 10.71 12.74; C5 8.13 8.76 11.45; C6 7.14 7.83 12.08; N7 8.97 8.37 10.49; C8 8.99 7.01 10.01; H9 7.80 11.75 12.80; H10 6.40 10.72 12.48; H11 7.56 10.28 13.74; H12 7.65 6.98 12.53; H13 6.47 7.43 11.31; H14 6.54 8.33 12.83; H15 8.05 6.72 9.53; H16 9.77 6.91 9.26; H17 9.19 6.28 10.81; N18 11.82 9.48 9.71; C19 12.41 8.80 8.58; C20 12.00 9.03 10.96; C21 12.83 7.83 11.29; N22 11.29 9.71 11.84; C23 11.15 9.27 13.21; H24 13.48 9.01 8.48; H25 12.29 7.71 8.63; H26 11.91 9.14 7.67; H27 12.24 6.92 11.13; H28 13.15 7.84 12.33; H29 13.71 7.77 10.64; H30 10.55 10.01 13.75; H31 10.64 8.30 13.29; H32 12.11 9.19 13.72; N33 10.03 11.11 8.08; C34 11.05 11.85 7.37; C35 8.77 11.54 8.09; C36 8.30 12.70 7.26; N37 8.02 10.89 8.96; C38 6.65 11.25 9.22; H39 12.03 11.47 7.67; H40 10.97 11.74 6.29; H41 11.04 12.92 7.60; H42 7.22 12.68 7.13; H43 8.56 13.63 7.77; H44 8.78 12.71 6.29; H45 6.04 11.21 8.31; H46 6.23 10.53 9.92; H47 6.54 12.25 9.66"}, {"state": "ZrF₄", "formula": "ZrF₄", "bonded_neighbours_Å": {"Zr1": "F5 1.90, F3 1.90, F2 1.90, F4 1.90"}, "bader_charges_e": {"Zr1": 2.75, "F5": -0.69}}]}, "run_times": ["r²SCAN+rVV10 relaxation in our DFT code, with the learned potential PET-MAD choosing the steps, 21 runs (130 to 177 atoms): 48 to 805 s each on 16 vCPUs (AMD EPYC, AMD EPYC 9755, Intel Xeon).", "r²SCAN+rVV10 single point in our DFT code, with a search for lower electronic states, 21 runs (130 to 177 atoms): 89 to 1,027 s each on 16 vCPUs (AMD EPYC, AMD EPYC 9755, Intel Xeon, Intel Xeon 6975P-C, Intel Xeon Platinum 8259CL).", "search for low forms with the learned potential PET-MAD and D3(BJ), 9 runs (130 to 177 atoms): 1,688 to 4,944 s each on 16 vCPUs (AMD EPYC, Intel Xeon).", "search for low forms with the learned potential PET-MAD and D3(BJ) (135 atoms): 2,997 s on 32 vCPUs (AMD EPYC).", "rev-vdW-DF2 single point in our DFT code, with a search for lower electronic states, 5 runs (130 to 177 atoms): 48 to 285 s each on 16 vCPUs (AMD EPYC, AMD EPYC 9755).", "RPBE single point in our DFT code, with a search for lower electronic states, 5 runs (130 to 177 atoms): 39 to 208 s each on 16 vCPUs (AMD EPYC, AMD EPYC 9755).", "HSE06-D3(BJ) single point in our DFT code, with a search for lower electronic states, 3 runs (130 to 135 atoms): 20 to 23 s each on one H200.", "ωB97M-V single point in our DFT code, with a search for lower electronic states, 3 runs (135 to 177 atoms): 58 to 85 s each on one H100.", "HSE06-D3(BJ) single point in our DFT code, with a search for lower electronic states, 2 runs (163 to 177 atoms): 29 to 45 s each on one H100.", "search for a molecule's low forms with the learned potential OrbMol-v2, 4 runs (2 to 47 atoms): 13 to 480 s each on 8 vCPUs (AMD EPYC, Intel Xeon).", "r²SCAN+rVV10 relaxation of a molecule in our DFT code, with the learned potential OrbMol-v2 choosing the steps, 6 runs (2 to 47 atoms): 12 to 200 s each on 16 vCPUs (AMD EPYC, Intel Xeon).", "r²SCAN+rVV10 single point of a molecule in our DFT code, with a search for lower electronic states, 4 runs (2 to 16 atoms): 32 to 47 s each on 8 vCPUs (AMD EPYC).", "rev-vdW-DF2 single point of a molecule in our DFT code, with a search for lower electronic states, 3 runs (2 to 16 atoms): 18 to 47 s each on 8 vCPUs (AMD EPYC).", "RPBE single point of a molecule in our DFT code, with a search for lower electronic states, 3 runs (2 to 16 atoms): 9 to 29 s each on 8 vCPUs (AMD EPYC).", "HSE06-D3(BJ) single point of a molecule in our DFT code, with a search for lower electronic states, 2 runs (16 to 47 atoms): 27 to 160 s each on 16 vCPUs (AMD EPYC).", "ωB97M-V single point of a molecule in our DFT code, with a search for lower electronic states (16 atoms): 129 s on 16 vCPUs (AMD EPYC).", "HSE06-D3(BJ) single point of a molecule in our DFT code, with a search for lower electronic states (2 atoms): 19 s on 8 vCPUs (AMD EPYC).", "ωB97M-V single point of a molecule in our DFT code, with a search for lower electronic states (2 atoms): 66 s on 8 vCPUs (AMD EPYC).", "ωB97M-V single point in our DFT code, with a search for lower electronic states, 2 runs (130 atoms): 57 to 63 s each on one H200.", "r²SCAN+rVV10 single point of a molecule in our DFT code, with a search for lower electronic states, 2 runs (47 atoms): 82 to 178 s each on 16 vCPUs (AMD EPYC, Intel Xeon).", "rev-vdW-DF2 single point of a molecule in our DFT code, with a search for lower electronic states (47 atoms): 93 s on 16 vCPUs (Intel Xeon).", "RPBE single point of a molecule in our DFT code, with a search for lower electronic states (47 atoms): 31 s on 16 vCPUs (AMD EPYC).", "a run of our DFT code that needed more memory (47 atoms): 479 s on 16 vCPUs (Intel Xeon).", "ωB97M-V single point of a molecule in our DFT code, with a search for lower electronic states (47 atoms): 819 s on 32 vCPUs (Intel Xeon).", "HSE06-D3(BJ) single point of a molecule in our DFT code, with a search for lower electronic states (5 atoms): 12 s on one H200.", "ωB97M-V single point of a molecule in our DFT code, with a search for lower electronic states (5 atoms): 14 s on one H200.", "r²SCAN+rVV10 single point of the bulk crystal in our DFT code, with a search for lower electronic states (30 atoms): 18 s on 16 vCPUs (AMD EPYC).", "rev-vdW-DF2 single point of the bulk crystal in our DFT code, with a search for lower electronic states (30 atoms): 11 s on 16 vCPUs (AMD EPYC).", "RPBE single point of the bulk crystal in our DFT code, with a search for lower electronic states (30 atoms): 10 s on 16 vCPUs (AMD EPYC).", "HSE06-D3(BJ) single point of the bulk crystal in our DFT code, with a search for lower electronic states (30 atoms): 23 s on one H200.", "ωB97M-V single point of the bulk crystal in our DFT code, with a search for lower electronic states (30 atoms): 36 s on one H200."]}